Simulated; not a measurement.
{"formula": "HfZr3Ir2", "space_group": "Pmc2_1", "property": "Bader charges", "method": {"name": "r²SCAN, with Bader's analysis of the density", "program": "our DFT code", "known_error": "In our tests on over 100 crystals, our DFT code's and VASP's mean charges of an element differed by 0.01 e in the median, and by about 0.3 e at most, in perchlorates, where our DFT code's match a calculation with all the electrons."}, "notes": ["A Bader charge is not an oxidation state: in a salt it's usually smaller, and in an alloy it also counts how the atoms share the space.", "Our own script averages the atoms' charges, and gives any maximum of the density on a bond between two like atoms of a non-metal or metalloid to those atoms.", "Electrons between the atoms, as in an electride, count as an atom's unless the density has a maximum there.", "The values leave out spin–orbit coupling."], "structure": {"cell": {"a": 4.503, "b": 8.203, "c": 6.622}, "sites": [["Hf", "2a", 0, 0.0762, 0], ["Zr", "2a", 0, 0.3347, 0.3562], ["Zr", "2b", 0.5, 0.164, 0.6575], ["Zr", "2b", 0.5, 0.4218, 0.0141], ["Ir", "2a", 0, 0.3347, 0.7632], ["Ir", "2b", 0.5, 0.1614, 0.2503]], "relaxed_in": "r²SCAN", "starting_structure": "a calculated one from the Alexandria database"}, "values": {"mean_charges_e": {"Hf": 1.45, "Zr": 1.46, "Ir": -2.92}, "mean_basin_volumes_Å3": {"Hf": 16.0, "Zr": 15.0, "Ir": 30.7}}, "ground_state": {"method": "r²SCAN", "program": "our DFT code", "energy_above_hull_meV_per_atom": 24, "magnetic_order": "none"}, "run_times": {"this_property": ["Our DFT code, r²SCAN single point with Bader charges (12 atoms, 360 k-points): 24 s on 16 vCPUs (AMD EPYC)."]}}